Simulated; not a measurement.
{"formula": "AgMgVO4", "space_group": "I-4", "property": "Bader charges", "method": {"name": "r²SCAN, with Bader's analysis of the density", "program": "our DFT code", "known_error": "In our tests on over 100 crystals, our DFT code's and VASP's mean charges of an element differed by 0.01 e in the median, and by about 0.3 e at most, in perchlorates, where our DFT code's match a calculation with all the electrons."}, "notes": ["A Bader charge is not an oxidation state: in a salt it's usually smaller, and in an alloy it also counts how the atoms share the space.", "Our own script averages the atoms' charges, and gives any maximum of the density on a bond between two like atoms of a non-metal or metalloid to those atoms.", "The remaining notes are on the crystal's structure and ground state.", "r²SCAN puts Cu's and Ag's filled d levels too high, so such a compound's gap is typically 0.8 to 1.5 eV too narrow, and can close."], "caution": "The crystal's structure or ground state is in some doubt; see the notes after the results.", "values": {"mean_charges_e": {"Ag": 0.7, "Mg": 1.76, "V": 2.25, "O": -1.18}, "mean_basin_volumes_Å3": {"Ag": 21.8, "Mg": 5.3, "V": 7.3, "O": 17.8}}, "structure": {"cell": {"a": 5.138, "c": 8.189}, "sites": [["Ag", "2a", 0, 0, 0], ["Mg", "2b", 0, 0, 0.5], ["V", "2c", 0, 0.5, 0.25], ["O", "8g", 0.157, 0.2772, 0.3706]], "relaxed_in": "r²SCAN", "starting_structure": "a calculated one from the Alexandria database"}, "ground_state": {"method": "r²SCAN", "program": "our DFT code", "energy_above_hull_meV_per_atom": 62, "magnetic_order": "none"}, "notes_on_the_results": {"notes": ["The basins leave out 2% of the cell, where the density is under 0.001 electrons per bohr³.", "The remaining notes are on the crystal's structure and ground state.", "Another structure of this formula, one from the Materials Project in space group Pnma, lies 51 meV per atom below the crystal."]}, "run_times": {"this_property": ["Our DFT code, r²SCAN single point with Bader charges (7 atoms, 400 k-points): 8 s on 4 vCPUs (AMD EPYC)."]}}